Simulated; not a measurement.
{"step": "CH2C(C)OH* → CHC(C)OH* + H*", "face": "Cu(111)", "about": "Part of a network of reactions for the thermal atomic layer deposition of Cu on itself. The slab was cut from the crystal at rev-vdW-DF2's lattice (a = 3.608 Å), and is 6.2 Å thick, with its lowest 50% of atoms held. In rev-vdW-DF2's tests of this slab with Cl, CO and an adatom, a finer k-mesh than the energies' moved an energy of adsorption by up to 0.02 eV (1.4%), a wider cell (where the site was the same) by 0.03 eV (2.2%), and more held layers by 0.04 eV (3.0%), where the percentages are of those energies' mean size.", "method": "Plane-wave PAW DFT in our DFT code. rev-vdW-DF2 made the structures and vibrations, from starts that learned potentials proposed, and r²SCAN+rVV10, optB88-vdW and RPBE are single points on those structures. optB88-vdW is close kin to rev-vdW-DF2, so their agreement shows little, and RPBE has no dispersion, so it binds large fragments too weakly. A star marks what is adsorbed. Each fragment is alone in its cell on a clean face, where a film that grows is crowded and rough. Energies are electronic, with no zero-point energy unless they say so. The slab is Cu64, with its lowest 32 atoms held, in a cell of 0.90 nm² by 22.5 Å, with a dipole correction. Its k-mesh is 2×2 shifted for structures and 4×4 shifted for energies, which are extrapolated from a Gaussian smearing of 0.2 eV. Each energy had a search for lower electronic states. rev-vdW-DF2's also tested for a magnet, and the other methods have spin only where it found one. Wavenumbers are with the slab held still, so by the reduced mass the stretch of a bond to one of its atoms is too low, by up to about half where that atom is much the lighter. Reactants and products are each at their lowest found, and apart, from runs that aren't among those timed here. Atoms count as bonded within 1.22 times the sum of their covalent radii plus 0.1 Å, and hollows of different stacking aren't told apart.", "search": "The learned potential PET-MAD began 18 scans and 40 guesses with the bonds half made, and refined the lowest, which it also tried at 24 other places. Another learned potential climbed from 32 copies of the lowest tops. DFT tried 4 of the lowest paths, and a lower one may exist. Moves between sites and conformers are taken to be faster than the step. One calculator jumped between all these structures, which is the likely cause of any warning on its trajectory's energy.", "known_errors": ["Against 15 barriers of small molecules on Ru, Rh, Ir and NiAl, derived from measurements (three are those of functionals that match molecular beams, one of them RPBE), the mean absolute error was 0.41 eV (46% of the mean size) in rev-vdW-DF2, 0.50 (55%) in r²SCAN+rVV10, 0.35 (39%) in optB88-vdW and 0.16 (18%) in RPBE. On average rev-vdW-DF2 put the 7 from the gas 0.56 eV (77%) too low, the 5 splittings on the surface 0.29 eV (31%) too low and the 3 recombinations 0.28 eV (22%) too high. In rev-vdW-DF2, 29 differences between them of over 0.2 eV (0.87 on average) were 58% off, and 86% had the right sign. So rev-vdW-DF2 missed our pass mark (0.2 eV and 25%, with differences under 50% off and 85% right in sign). RPBE met it. Trends between faces are barely tested. No measured case had a halogen, a precursor or a large ligand, or was on Mo or a silicide.", "A random 162 steps were searched again on PET-MAD alone, about three times as hard and from another seed. In rev-vdW-DF2 its top was over 0.1 eV lower (about 14% of a typical barrier) in 24, and that much higher in 11. Only 10 of the lower ones were converged saddles that lead to the products, and those were at most 0.5 eV lower.", "As a test of the program alone, VASP made r²SCAN+rVV10 single points on the same structures for 1099 steps of smaller fragments without spin. Its barriers differed from our DFT code's by a mean 0.004 eV (0.6% of their mean size), and by at most 0.03."], "outcome": "The top is a saddle that was converged on DFT's forces, with a negative curvature along its mode. DFT relaxations from its two sides gave the structures before and after it. Those could stop at 0.05 eV/Å, so either may be a shelf and no true minimum.", "top_above_the_reactants_eV": {"rev-vdW-DF2": 1.39, "r²SCAN+rVV10": 1.2, "optB88-vdW": 1.53, "RPBE": 1.75, "range": "0.55 eV, 37% of their mean size (0.33 eV without RPBE)"}, "reaction_energy_eV": {"rev-vdW-DF2": 0.7, "r²SCAN+rVV10": 0.39, "optB88-vdW": 0.83, "RPBE": 1.06, "range": "0.67 eV, 90% of their mean size (0.44 eV without RPBE)", "signs": "agree"}, "rates": {"about": "By transition-state theory, at kT/h over the highest in free energy of the top and the two sides, with no tunnelling, diffusion or count of equivalent paths. Where two fragments meet, a constant is per site, and is to be multiplied by both coverages. The adsorbate's atoms vibrate harmonically on a rigid slab, with imaginary modes and those under 50 cm⁻¹ raised to that, which understates the entropy of what is loosely bound.", "°C": [200, 300, 400], "forward": {"rev-vdW-DF2_zero_point_change_to_the_top_eV": -0.18, "rev-vdW-DF2_prefactor_over_the_top_at_300_°C_per_s": "1.4e+12", "log10_rate_constant_per_s": {"rev-vdW-DF2": [-0.9, 1.4, 3.1], "r²SCAN+rVV10": [1.2, 3.2, 4.5], "optB88-vdW": [-2.4, 0.2, 2.0], "RPBE": [-4.7, -1.7, 0.4], "range": [5.9, 4.9, 4.1], "range_without_RPBE": [3.6, 3.0, 2.5]}}, "backward": {"rev-vdW-DF2_zero_point_change_to_the_top_eV": -0.04, "rev-vdW-DF2_prefactor_over_the_top_at_300_°C_per_s": "1.7e+13", "log10_rate_constant_per_s": {"rev-vdW-DF2": [6.2, 7.5, 8.4], "r²SCAN+rVV10": [5.0, 6.5, 7.5], "optB88-vdW": [6.1, 7.4, 8.3], "RPBE": [6.2, 7.5, 8.4], "range": [1.2, 1.0, 0.9], "range_without_RPBE": [1.2, 1.0, 0.9]}}}, "in_rev-vdW-DF2": {"apart": {"CH2C(C)OH*": "C to 3 Cu", "CHC(C)OH*": "C to 3 Cu (×2); C to 1 Cu", "H*": "H to 3 Cu"}, "along_the_path": {"before": {"eV_against_the_top_on_the_structures_mesh": -1.38, "parting_C3–H5_Å": 1.1, "bonded": "C to 3 Cu; C to 1 Cu"}, "top": {"eV_against_the_top_on_the_structures_mesh": 0.0, "parting_C3–H5_Å": 1.84, "bonded": "C to 3 Cu; C to 1 Cu; C to 2 Cu; H to 1 Cu"}, "after": {"eV_against_the_top_on_the_structures_mesh": -0.6, "parting_C3–H5_Å": 3.14, "bonded": "C to 3 Cu (×2); C to 1 Cu; H to 3 Cu"}}, "at_the_top": {"bonds_to_the_slab_Å": {"C1–Cu(s)": [1.87, 1.92, 2.04], "C2–Cu(s)": [2.28], "C3–Cu(s)": [1.97, 2.32], "H5–Cu(s)": [1.57]}, "own_bonds_Å": {"C1–C2": 1.41, "C2–C3": 1.42, "C3–H4": 1.1, "C2–O6": 1.36, "O6–H7": 0.98}, "bader_charge_e": -0.87, "bader_charges_e": {"C1": -0.57, "C2": 0.51, "C3": -0.29, "H4": 0.06, "H5": -0.08, "O6": -1.06, "H7": 0.56}, "work_function_eV": {"clean": 5.02, "with_it": 4.75}, "d_band_centre_of_the_bonded_atoms_when_clean_eV": -2.44, "largest_move_of_a_slab_atom_Å": 0.17, "wavenumbers_cm-1": "1003i 66 141 159 265 298 357 428 482 564 598 620 753 955 1061 1145 1315 1367 1527 3020 3594", "structure_Å": "C1 0.00 0.00 1.20; C2 0.56 0.90 2.14; C3 0.81 2.25 1.75; H4 1.30 2.88 2.50; H5 -0.86 2.88 1.31; O6 0.97 0.50 3.37; H7 0.81 -0.47 3.43; Cu(s) 0.11 -1.54 0.14; Cu(s) -1.28 0.71 -0.05; Cu(s) 1.46 0.82 0.04; Cu(s) 0.11 3.03 0.09"}}, "run_times": ["a search for a fragment's poses with the learned potential PET-MAD (71 atoms): 518 s on 16 vCPUs (Intel Xeon).", "a search for a step's saddles with the learned potential PET-MAD (71 atoms): 944 s on 16 vCPUs (Intel Xeon).", "rev-vdW-DF2 search for a saddle and its ends in our DFT code, with the learned potential PET-MAD choosing the steps, 2 runs (71 atoms): 378 to 1,049 s each on 16 vCPUs (AMD EPYC, Intel Xeon).", "rev-vdW-DF2 relaxation of a slab in our DFT code (64 atoms): 33 s on 16 vCPUs (AMD EPYC).", "rev-vdW-DF2 single point on a slab in our DFT code, with a search for lower electronic states, 3 runs (64 to 71 atoms): 61 to 339 s each on 16 vCPUs (AMD EPYC, Intel Xeon).", "r²SCAN+rVV10 single point on a slab in our DFT code, with a search for lower electronic states, 2 runs (64 to 71 atoms): 156 to 660 s each on 16 vCPUs (AMD EPYC, Intel Xeon).", "optB88-vdW single point on a slab in our DFT code, with a search for lower electronic states, 2 runs (64 to 71 atoms): 51 to 71 s each on 16 vCPUs (AMD EPYC).", "RPBE single point on a slab in our DFT code, with a search for lower electronic states, 2 runs (64 to 71 atoms): 42 to 66 s each on 16 vCPUs (AMD EPYC, Intel Xeon).", "searches for saddles and their ends with a learned potential, and not DFT (71 atoms): 16 s on one shared H100.", "rev-vdW-DF2 force constants of an adsorbate by finite differences in our DFT code, 2 runs (71 atoms): 226 to 422 s each on 16 vCPUs (AMD EPYC)."]}